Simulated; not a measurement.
{"formula": "Bi3O5", "space_group": "P-1", "property": "band gap", "method": {"name": "HSE06, without phonons or spin–orbit coupling, but for the values that name the coupling", "program": "dft", "known_error": "In our tests on 150 semiconductors to which it gave 1 to 4 eV, HSE06 missed the measured gap by 0.3 eV on average, and was up to about 1 eV too narrow in ionic ones."}, "notes": ["HSE06's band edges were sought on its k-mesh, at points where the ground state's bands lie at or near their edges, and where its own levels pointed to a narrower gap. So a place that symmetry doesn't fix is usually taken from those bands, and is only rough.", "The change that spin–orbit coupling makes to the gap is from HSE06 made self-consistent with it.", "In our tests on 16 gaps under 4 eV, HSE06 with the coupling was 0.2 eV narrower than measured on average, and it can be 1 eV narrower in an ionic crystal.", "Coordinates of k are in the reciprocal axes of the conventional cell."], "values": {"band_gap_eV": 2.19, "gap_type": "indirect", "valence_top_at": "zone-boundary point k = (0.5, 0, 0)", "conduction_bottom_at": "near k = (−0.19, 0.28, 0.4)", "least_direct_gap_eV": 2.35, "least_direct_gap_at": "near k = (−0.43, 0.12, 0.37)", "band_gap_with_spin_orbit_eV": 2.12, "least_direct_gap_with_spin_orbit_eV": 2.29}, "structure": {"cell": {"a": 5.748, "b": 6.689, "c": 8.087, "alpha": 69.87, "beta": 89.49, "gamma": 67.78}, "sites": [["Bi", "1a", 0, 0, 0], ["Bi", "1b", 0, 0, 0.5], ["Bi", "2i", 0.2915, 0.4031, 0.1604], ["Bi", "2i", 0.3288, 0.3581, 0.6457], ["O", "2i", 0.0712, 0.3017, 0.9735], ["O", "2i", 0.096, 0.3402, 0.3839], ["O", "2i", 0.1451, -0.0024, 0.768], ["O", "2i", 0.3573, 0.7228, 0.1444], ["O", "2i", 0.3922, 0.6845, 0.5502]], "relaxed_in": "r²SCAN", "starting_structure": "a calculated one from the Alexandria database"}, "ground_state": {"method": "r²SCAN", "program": "dft", "energy_above_hull_meV_per_atom": 64, "band_gap_eV": 1.52, "band_gap_with_spin_orbit_eV": 1.47, "magnetic_order": "none"}, "run_times": {"this_property": ["HSE06 single point with band energies, 2 runs (16 atoms): 19 s (18 k-points, bands at 3 k-points) and 44 s (48 k-points, bands at 6 k-points) on 16 vCPUs (AMD EPYC).", "HSE06+SOC single point with band energies (16 atoms, 18 k-points, bands at 3 k-points): 2.3 min on 16 vCPUs (AMD EPYC).", "Together these used 53 vCPU-minutes."]}}